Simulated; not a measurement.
{"series": "decomposition of an adsorbed fragment, as the crystal changes (reaction: SbH* → Sb* + H*; face: (001)-2×1; cover of the other sites: none; site: neighbouring atoms of two dimers in one row, bridged)", "what_changes": "the crystal", "about": "These values are gathered from the members' own records, and the series may have further members that aren't given here. A pair of members is compared in the methods that have both. The methods disagree on it if two put it in opposite orders, each by more than any stated margin, and it's otherwise too close to tell if one is within that margin. Signs are counted likewise. A percentage is null where the mean size is within the margin. Agreement between methods doesn't show that they're right.", "quantities": [{"quantity": "the reaction energy, in eV", "methods_and_checks": ["Plane-wave PAW DFT on slabs in the DFT code, with no zero-point terms. A learned potential proposed the structures, r²SCAN+rVV10 converged them, and any other method is a single point on those. This sort of step missed our check against measurements. Against a barrier that we estimated from the measured lifetime of SiH₃ on Si(001) and an assumed prefactor, with zero-point terms added and the lowest of our mechanisms, r²SCAN+rVV10 was 0.34 eV too low (36% of its size). On the same structures the error was 0.34 eV (37%) in HSE06-D3(BJ), 0.53 eV (56%) in rev-vdW-DF2, 0.40 eV (43%) in RPBE. RPBE has no dispersion term, so can put a state that dispersion binds, as it does a large adsorbed molecule, far too high. The methods' agreement is therefore also counted without it."], "members": [{"member": "Ge, bridging neighbouring atoms of two dimers in one row (Ge and Ge)", "r²SCAN+rVV10": -0.4, "HSE06-D3(BJ)": -0.34, "rev-vdW-DF2": -0.31, "RPBE": -0.22}, {"member": "Si, bridging neighbouring atoms of two dimers in one row (Si and Si)", "note": "Its own record lists a doubt.", "r²SCAN+rVV10": -0.9, "HSE06-D3(BJ)": -0.9, "rev-vdW-DF2": -1.01, "RPBE": -0.93}], "agreement": {"margin": 0.03, "all methods but RPBE": {"on_each_member's_sign": {"agree": 2, "disagree": 0}, "on_each_pair's_order": {"agree": 1, "disagree": 0}}, "all methods": {"on_each_member's_sign": {"agree": 2, "disagree": 0}, "on_each_pair's_order": {"agree": 1, "disagree": 0}}, "HSE06-D3(BJ) against r²SCAN+rVV10": {"on_each_member's_sign": {"agree": 2, "disagree": 0}, "on_each_pair's_order": {"agree": 1, "disagree": 0}, "mean_difference": 0.03, "mean_absolute_difference_as_percent_of_the_mean_size": 4.6, "mean_absolute_difference_in_changes_between_members_as_percent_of_their_mean_size": 12.0}, "rev-vdW-DF2 against r²SCAN+rVV10": {"on_each_member's_sign": {"agree": 2, "disagree": 0}, "on_each_pair's_order": {"agree": 1, "disagree": 0}, "mean_difference": -0.01, "mean_absolute_difference_as_percent_of_the_mean_size": 15.4, "mean_absolute_difference_in_changes_between_members_as_percent_of_their_mean_size": 40.0}, "RPBE against r²SCAN+rVV10": {"on_each_member's_sign": {"agree": 2, "disagree": 0}, "on_each_pair's_order": {"agree": 1, "disagree": 0}, "mean_difference": 0.075, "mean_absolute_difference_as_percent_of_the_mean_size": 16.2, "mean_absolute_difference_in_changes_between_members_as_percent_of_their_mean_size": 42.0}}}]}